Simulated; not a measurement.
{"formula": "LaNiAs", "space_group": "P6_3/mmc", "property": "plasma frequency and Fermi velocity", "method": {"name": "r²SCAN", "program": "The DFT code and BoltzTraP2 26.3.1", "known_error": "In our tests on 28 metals, its plasma frequencies missed the measured ones by 13% in the median and were mostly too high, most of all in the magnets Fe and FeSn, at 1.7 and 2.6 times the measured."}, "notes": ["BoltzTraP2 interpolated the bands from 312 irreducible k-points. The sums over the Fermi surface are at 300 K, without spin–orbit coupling. The plasma frequency is Drude's, unscreened. All electrons are taken to have one mean free path λ, which isn't calculated. Correlations that make electrons heavier are left out."], "structure": {"cell": {"a": 4.153, "c": 8.249}, "sites": [["La", "2a", 0, 0, 0], ["Ni", "2c", "1/3", "2/3", 0.25], ["As", "2d", "1/3", "2/3", 0.75]], "relaxed_in": "r²SCAN", "starting_structure": "a calculated one from the Open Quantum Materials Database"}, "values": {"plasma_frequency_eV": 2.44, "rms_fermi_velocity_1e5_m_per_s": 3.94, "resistivity_times_mean_free_path_1e-16_ohm_m2": 33.6, "lowest_plasma_frequency_eV": 1.58, "highest_plasma_frequency_eV": 2.77, "resistivity_times_mean_free_path_along_best_axis_1e-16_ohm_m2": 26.9, "resistivity_times_mean_free_path_along_worst_axis_1e-16_ohm_m2": 67.2}, "ground_state": {"method": "r²SCAN", "program": "dft", "energy_above_hull_meV_per_atom": 47, "magnetic_order": "none"}, "notes_on_the_results": {"notes": ["The plasma frequency is 2.77 eV in the ab plane and 1.58 along c, with a root mean square of 2.44. On their own k-mesh, these sums have 0.30 states per eV and atom at the Fermi level.", "The resistivity times λ is 26.9 × 10⁻¹⁶ Ω m² in the ab plane and 67.2 along c, with a harmonic mean of 33.6."]}, "run_times": {"this_property": ["r²SCAN single point with band energies, 2 runs (6 atoms, 500 k-points): 9 s (bands at 64 k-points) and 11 s (bands at 150 k-points) on 4 vCPUs (AMD EPYC).", "r²SCAN single point with band energies, 3 runs (6 atoms, 500 k-points): from 5 s (bands at 320 k-points) to 10 s (bands at 312 k-points) on 16 vCPUs, summing to 23 s.", "BoltzTraP2, band interpolation and Boltzmann transport, 3 runs (6 atoms, 6 bands): from 2 s (150 irreducible k-points) to 5 s (312 irreducible k-points) on 4 vCPUs (AMD EPYC), summing to 10 s.", "Together these used 8.1 vCPU-minutes."]}}